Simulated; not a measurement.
{"formula": "Cu6Hg3As4S12", "space_group": "R3", "property": "point defect", "of": {"defect": "As on Cu's site", "site": ["Cu", "9b", 0.0347, 0.5964, 0]}, "method": {"name": "HSE06 supercell at one k-point, with the atoms held where r²SCAN left them after a search in PBEsol, and corrected for its size", "program": "VASP 6.6.1, with our DFT code for the band gap and the permittivities, our DFT code for the step to the valence-band top, and pydefect 0.10.1 for the correction", "known_error": "This sort of defect wasn't checked systematically, but donors' levels deeper than 0.1 eV were 0.3 eV from measured ones on average, and anion vacancies' 0.5 eV. Any check of this hybrid's levels against measurement, here or in the notes, used r²SCAN's step from the supercell's highest filled level to the valence-band top. None was repeated with the hybrid's own step, which is used here. That step is calculated in our DFT code, and is taken to be the same in VASP."}, "notes": ["Only the nearest neighbours are listed, so longer bonds may be left out.", "The remaining notes are on the crystal's structure and ground state.", "r²SCAN puts Cu's and Ag's filled d levels too high, so such a compound's gap is typically 0.6 to 1.1 eV too narrow, and can close."], "caution": "Some of these results are doubtful; see the notes after them.", "structure": {"cell": {"a": 13.78, "c": 9.332}, "sites": [["Cu", "9b", 0.0347, 0.5964, 0], ["Cu", "9b", 0.0515, 0.1551, 0.6728], ["Hg", "9b", 0.109, 0.3638, 0.9971], ["As", "3a", 0, 0, 0.3093], ["As", "9b", 0.1698, 0.1164, 0.9906], ["S", "9b", 0.0386, 0.6099, 0.754], ["S", "9b", 0.0588, 0.1665, 0.4266], ["S", "9b", 0.11, 0.3448, 0.7197], ["S", "9b", 0.1933, 0.1295, 0.7486]], "relaxed_in": "r²SCAN", "starting_structure": "a measured one from the Crystallography Open Database"}, "values": {"host_band_gap_eV": 1.25, "stable_charges": [2, 1, 0], "further_charges_may_be_stable": true, "transition_levels": [{"charges": "+2/+1", "above_valence_band_eV": 0.16, "below_conduction_band_eV": 1.09}, {"charges": "+1/0", "above_valence_band_eV": 0.34, "below_conduction_band_eV": 0.91}]}, "ground_state": {"method": "r²SCAN", "program": "our DFT code", "energy_above_hull_meV_per_atom": 29, "magnetic_order": "none"}, "notes_on_the_results": {"notes": ["Charges from +4 to 0 were calculated, in a supercell of 50 atoms whose images lie 10.1 Å apart. There, at one mean-value k-point, away from Γ, VASP relaxed 19 defect structures with PBEsol, and then, with r²SCAN, the best at each charge that the defect held. A relaxation stops, often at its first step in the second functional, once it is predicted to gain under 4 meV more in the first or 8 meV in the second, and that gain is counted. One that runs out of steps may have up to 50 meV left. The size correction (after Kumagai and Oba) uses a static permittivity of 15.3 to 15.5 by axis, from our DFT code's perturbation theory with r²SCAN. That functional gives this crystal a direct gap of only 0.53 eV, so the permittivity is a rough one, from a coarse k-mesh that avoids the points of high symmetry. Of two sites it is on the one that is lowest at a charge of +4, by 0.23 eV in PBEsol. Its other charges were started only there, and on another site its levels may differ.", "VASP then ran HSE06 on three of the defect's structures and on the perfect cell, with the atoms held. Those are the states that were stable in r²SCAN or might become so, and the hybrid hasn't tested any other charge. The valence-band top is the perfect cell's highest level, moved by HSE06's own step from its k-point to the true top, and the gap of 1.2 eV is HSE06's by our DFT code. These values leave out spin–orbit coupling, which hardly changes the ground state's gap. The step from the perfect cell's highest filled level to the valence-band top is 0.28 eV, by two HSE06 runs in our DFT code on r²SCAN's structures: the perfect supercell at its one k-point, and the crystal's own cell on a k-mesh. Having only one k-point shifts that level, usually downwards through the exact exchange, and counting the step from it cancels that error.", "As the Fermi level rises through the gap, the defect's charge goes from +2 to +1, then 0. (+2/+1) lies 0.16 eV above the valence-band top and 1.09 eV below the conduction-band bottom. (+1/0) lies 0.34 eV above the valence-band top and 0.91 eV below the conduction-band bottom. No negative state was found to be stable in the gap.", "Counting from the valence-band top, the study from r²SCAN's energies, in the same gap, has (+2/+1) at 0.30 eV; (+1/0) at 0.38 eV.", "At a charge of +2, it has 4 S at 2.33 to 2.54 Å, where Cu had 4 S at 2.30 Å, and lies 0.3 Å off the site. At a charge of +1, with one unpaired electron and 52% of the atoms' spin on one As, it has 3 S at 2.31 to 2.64 Å, where Cu had 4 S at 2.30 Å (of which 1 S is now 2.98 Å away), and lies 0.7 Å off the site. At a charge of 0, it has 2 S at 2.29 to 2.40 Å and 1 Hg at 2.67 Å, where Cu had 4 S at 2.30 Å (of which 2 S are now 2.90 to 3.17 Å away), and lies 0.7 Å off the site, and one S atom has moved 0.9 Å away from the defect's site.", "No run was made at a negative charge, since the search stops where PBEsol shows no level of the defect's own for more electrons, so such a state isn't ruled out. That near the valence-band top, and at so high a charge, (+2/+1) may not lie in the gap at all, given the error of the correction for the cell's size.", "The charge +1 is stable by only 0.09 eV, which is within this method's error, so it may not be stable at all."]}, "run_times": {"this_property": ["Our DFT code, HSE06 single point with band energies (25 atoms, 28 k-points, bands at 2 k-points): 4.8 min on 16 vCPUs (AMD EPYC).", "Our DFT code, r²SCAN single point with band energies (25 atoms, 54 k-points, bands at 4 k-points): 15 s on 16 vCPUs (AMD EPYC).", "Our DFT code, r²SCAN DFPT permittivity and Born charges with their ground state (25 atoms, 3×3×3 k-mesh): 11 min on 16 vCPUs (AMD EPYC).", "Our DFT code, r²SCAN DFPT Γ-point phonons with their ground state (25 atoms, 3×3×3 k-mesh): 2.9 min on 16 vCPUs (AMD EPYC).", "pydefect, finite-size charge corrections, 18 runs: 2 to 3 s each on 4 vCPUs, summing to 44 s.", "Our DFT code, HSE06 single point of the perfect supercell for the step to the valence-band top (50 atoms, 1 k-point): 24 s on 16 vCPUs (Intel Xeon).", "Our DFT code, HSE06 single point with band edges for the step to the valence-band top (25 atoms, 64 k-points): 1.9 min on 16 vCPUs (Intel Xeon).", "Its runs, timed or not, include those on the perfect crystal, and the semilocal search for the defect's structures."]}}